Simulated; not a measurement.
{"formula": "La2Co2Sn", "space_group": "Cmmm", "property": "relaxed structure and formation energy", "method": {"name": "r²SCAN", "program": "dft", "known_error": "On magnetic metals in our tests, it missed measured formation enthalpies by 0.08 eV per atom and volumes by 2% on average. Its competing phases and elements may have used any of our builds. Put on one zero, their energies agreed within 0.13 meV per atom in nine of ten, but about one magnetic run in fifty ended in another state."}, "notes": ["A learned potential took the relaxation's first steps, and DFT finished it. No distortion of lower symmetry was looked for, except any that an order of spins or orbitals brings, so the crystal may be unstable against one.", "The values with spin–orbit coupling rest on a further run, with no atom moved and the spins started along c. All the others leave it out.", "The hull is built from a list of measured and predicted phases of these elements, in the same method. Most of those were relaxed by a learned potential and then loosely by DFT, which in a few left the potential's cell as it was.", "In our tests the cohesive energies of 22 transition metals missed by 0.4 eV per atom on average, and a compound carries its elements' errors in proportion.", "The states at the Fermi level are averaged over about 0.1 eV.", "The formation energy is relative to double hcp La, ferromagnetic fcc Co (lower in r²SCAN than its usual form) and grey Sn.", "Our list of phases has no other structure of this formula, so none was compared.", "r²SCAN puts the magnetic metals Cr, Fe and Co too low in energy beside many of their compounds, so one that has been made can seem unstable, most of all where that element is among its competing phases. In our tests, the formation energies of CoSb, Co₂P, Zr₂Co, HfCo₂, FeGe, FeSi and Cr₃Si lay about 0.1 to 0.2 eV per atom above measured ones, but those of Pt's alloys with Cr or Fe (CrPt₃, FePt, FePt₃ and Fe₃Pt) lay about as far below. r²SCAN puts grey tin, the reference for Sn, about 0.1 eV per atom too far below white tin, the metal (against the real difference in Mehl et al., arXiv:2010.07168). So a metal's formation energy can be about 0.1 eV too high for each Sn atom, as our fit to measured intermetallics also finds, with a wide scatter. That changes its energy above the hull only where elemental Sn is a competing phase.", "r²SCAN can give a metal moments that are too large, or that the real one lacks, and can choose the wrong order."], "structure": {"cell": {"a": 3.92, "b": 14.19, "c": 4.271}, "sites": [["La", "4i", 0, 0.1313, 0], ["Co", "4j", 0, 0.2897, 0.5], ["Sn", "2c", 0.5, 0, 0.5]], "relaxed_in": "r²SCAN", "before_relaxation": {"source": "a calculated one from the Alexandria database", "space_group": "Cmmm", "cell": {"a": 3.953, "b": 14.209, "c": 4.146}, "sites": [["La", "4i", 0, 0.1342, 0], ["Co", "4j", 0, 0.2921, 0.5], ["Sn", "2c", 0.5, 0, 0.5]]}}, "values": {"formation_energy_eV_per_atom": -0.322, "energy_above_hull_meV_per_atom": 135, "cohesive_energy_eV_per_atom": 4.44, "band_gap_eV": 0.0, "states_at_fermi_level_per_eV_per_atom": 0.62, "unenhanced_sommerfeld_coefficient_mJ_per_K2_per_mol_of_atoms": 1.46, "density_g_per_cm3": 7.19, "volume_Å3_per_atom": 23.76, "magnetic_order": "antiferromagnetic", "kind_of_order_is_decided_in_this_method": true, "net_moment_μB_per_formula_unit": 0.0, "formation_energy_with_spin_orbit_eV_per_atom": -0.326, "band_gap_with_spin_orbit_eV": 0.0, "states_at_fermi_level_with_spin_orbit_per_eV_per_atom": 0.61, "dimensions_of_bonding": 3, "is_polar": false, "nearest_neighbours_Å": {"Co–Co": 2.26, "Co–Sn": 2.98, "La–Co": 3.1}, "neighbours": {"La": "6 Co (2 at 3.10 and 4 at 3.11 Å), 4 Sn at 3.45 Å and 5 La (1 at 3.73, 2 at 3.90 and 2 at 3.92 Å)", "Co": "2 Co at 2.26 Å (120° apart), 1 Sn at 2.98 Å and 6 La (2 at 3.10 and 4 at 3.11 Å)", "Sn": "2 Co at 2.98 Å (180° apart) and 8 La at 3.45 Å"}, "shortest_distances_of_other_pairs_Å": {"Sn–Sn": 3.92}, "lowest_mixture_of_other_formulas": [{"formula": "La5CoSn2", "space_group": "Pbam", "share_of_atoms": 0.457, "formation_energy_eV_per_atom": -0.593, "structure_is_by_analogy": true}, {"formula": "Co", "share_of_atoms": 0.343}, {"formula": "La4Sn3", "space_group": "I-43d", "share_of_atoms": 0.2, "formation_energy_eV_per_atom": -0.931, "structure_is_by_analogy": true}], "energy_above_that_mixture_meV_per_atom": 135}, "run_times": {"relaxation_and_ground_state": ["The learned potential PET-OMat, first guess at the structure, which DFT may not use (5 atoms): 11 s on 4 vCPUs (AMD EPYC).", "r²SCAN single point, 11 runs: from 14 s (5 atoms, 72 k-points, spin-polarised) to 49 s (5 atoms, 864 k-points, spin-polarised) on 4 vCPUs (Intel Xeon), summing to 5.1 min.", "r²SCAN single point, 12 runs (spin-polarised): from 6 s (10 atoms, 240 k-points, light settings) to 29 s (20 atoms, 135 k-points, light settings) on 16 vCPUs, summing to 2.8 min.", "r²SCAN relaxation, 3 runs (spin-polarised): from 13 s (10 atoms, 192 k-points, 6 steps) to 24 s (10 atoms, 192 k-points, 5 steps) on 16 vCPUs, summing to 53 s.", "r²SCAN single point with band energies (10 atoms, 432 k-points, bands at 166 k-points, spin-polarised): 21 s on 16 vCPUs (AMD EPYC).", "r²SCAN single point with density of states (10 atoms, 96 k-points, 768-point k-mesh for the density of states, spin-polarised): 23 s on 16 vCPUs (Intel Xeon).", "r²SCAN+SOC single point with density of states (10 atoms, 96 k-points, 768-point k-mesh for the density of states): 61 s on 16 vCPUs (AMD EPYC).", "Together these used 1.8 vCPU-hours."]}}